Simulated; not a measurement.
{"formula": "BaAu2Ge2", "space_group": "P4/nmm", "property": "relaxed structure and formation energy", "method": {"name": "r²SCAN", "program": "our DFT code", "known_error": "On alloys and other crystals with few anions or none in our tests, it missed measured formation enthalpies by 0.05 eV per atom and volumes by 1.5% on average. Its competing phases and elements may have used any of our builds. Put on one zero, their energies agreed within 0.13 meV per atom in nine of ten, but about one magnetic run in fifty ended in another state."}, "notes": ["A learned potential took the relaxation's first steps, and DFT finished it. No distortion of lower symmetry was looked for, except any that an order of spins or orbitals brings, so the crystal may be unstable against one.", "The values with spin–orbit coupling rest on a further run, with no atom moved. All the others leave it out. In our tests on six compounds, our DFT code and VASP differed by 0.01 eV per atom on average in the coupling's effect on the formation energy.", "The hull is built from a list of measured and predicted phases of these elements, in the same method. Most of those were relaxed by a learned potential and then loosely by DFT, which in a few left the potential's cell as it was.", "In our tests the cohesive energies of 22 transition metals missed by 0.4 eV per atom on average, and a compound carries its elements' errors in proportion.", "The states at the Fermi level are averaged over about 0.1 eV.", "A label such as Au1 counts that element's sites, in the structure's order.", "The formation energy is relative to bcc Ba, fcc Au and diamond Ge."], "caution": "Some of these results are doubtful; see the notes after them.", "values": {"formation_energy_eV_per_atom": -0.526, "energy_above_hull_meV_per_atom": 8, "cohesive_energy_eV_per_atom": 3.85, "band_gap_eV": 0.0, "states_at_fermi_level_per_eV_per_atom": 0.41, "unenhanced_sommerfeld_coefficient_mJ_per_K2_per_mol_of_atoms": 0.97, "density_g_per_cm3": 9.88, "volume_Å3_per_atom": 22.75, "magnetic_order": "none", "formation_energy_with_spin_orbit_eV_per_atom": -0.542, "band_gap_with_spin_orbit_eV": 0.0, "states_at_fermi_level_with_spin_orbit_per_eV_per_atom": 0.41, "dimensions_of_bonding": 3, "is_polar": false, "nearest_neighbours_Å": {"Au–Ge": 2.66, "Ba–Au": 3.52}, "neighbours": {"Ba": "8 Au (4 at 3.52 and 4 at 3.54 Å) and 8 Ge (4 at 3.52 and 4 at 3.53 Å) [1 more Ge at 3.99 Å]", "Au1": "4 Ge at 2.68 Å, 4 Au at 3.27 Å and 4 Ba at 3.52 Å", "Au2": "5 Ge at 2.66 Å and 4 Ba at 3.54 Å", "Ge1": "4 Au at 2.66 Å, 4 Ge at 3.27 Å and 4 Ba at 3.53 Å", "Ge2": "5 Au (1 at 2.66 and 4 at 2.68 Å) and 4 Ba at 3.52 Å [1 more Ba at 3.99 Å]"}, "lowest_mixture_of_other_formulas": [{"formula": "BaAu3Ge", "space_group": "P4/nmm", "share_of_atoms": 0.578, "formation_energy_eV_per_atom": -0.582, "structure_is_by_analogy": true}, {"formula": "Ba4Au3Ge20", "space_group": "Pm-3n", "share_of_atoms": 0.304, "formation_energy_eV_per_atom": -0.365, "structure_is_from": "the Materials Project"}, {"formula": "Ba2AuGe3", "space_group": "Fmmm", "share_of_atoms": 0.118, "formation_energy_eV_per_atom": -0.731, "structure_is_from": "OQMD"}], "energy_above_that_mixture_meV_per_atom": 8}, "structure": {"origin_choice": 2, "cell": {"a": 4.627, "c": 10.624}, "sites": [["Ba", "2c", 0.25, 0.25, 0.2491], ["Au", "2a", 0.75, 0.25, 0], ["Au", "2c", 0.25, 0.25, 0.6232], ["Ge", "2b", 0.75, 0.25, 0.5], ["Ge", "2c", 0.25, 0.25, 0.8735]], "relaxed_in": "r²SCAN", "before_relaxation": {"source": "a calculated one from the Open Quantum Materials Database", "space_group": "P4/nmm", "origin_choice": 2, "cell": {"a": 4.674, "c": 10.703}, "sites": [["Ba", "2c", 0.25, 0.25, 0.2478], ["Au", "2a", 0.75, 0.25, 0], ["Au", "2c", 0.25, 0.25, 0.6245], ["Ge", "2b", 0.75, 0.25, 0.5], ["Ge", "2c", 0.25, 0.25, 0.8735]]}}, "notes_on_the_results": {"notes": ["Learned potentials relaxed some other structures of this formula and put them higher, and DFT didn't calculate them, so one may still be lower. The nearest is in space group I4/mmm, and is estimated to lie about 10 meV per atom higher.", "The relaxed crystal is itself among the listed phases, one built by analogy with a form of BaAu₂Sn₂.", "No lower state came from starting with parallel spins."]}, "run_times": {"relaxation_and_ground_state": ["The learned potential PET-MAD, first guess at the structure, which DFT may not use (10 atoms): 10 s on 4 vCPUs (AMD EPYC).", "Our DFT code, r²SCAN single point, 5 runs (10 atoms): from 9 s (144 k-points, light settings) to 19 s (144 k-points, spin-polarised, light settings) on 4 vCPUs (AMD EPYC), summing to 73 s.", "Our DFT code, r²SCAN relaxation (10 atoms, 192 k-points, 5 steps): 13 s on 16 vCPUs (AMD EPYC).", "Our DFT code, r²SCAN single point with band energies (10 atoms, 196 k-points, bands at 121 k-points): 13 s on 16 vCPUs (AMD EPYC).", "Our DFT code, r²SCAN single point with density of states (10 atoms, 147 k-points, 1,176-point k-mesh for the density of states): 9 s on 16 vCPUs (AMD EPYC).", "Our DFT code, r²SCAN+SOC single point with density of states (10 atoms, 147 k-points, 1,176-point k-mesh for the density of states): 38 s on 16 vCPUs (AMD EPYC).", "Together these used 25 vCPU-minutes."]}}